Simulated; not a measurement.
{"formula": "Fe2ScCl8", "space_group": "Cm", "property": "electric field gradients and quadrupole couplings", "method": {"name": "r²SCAN+U+rVV10 (U = 2.5 eV on Fe)", "program": "dft", "known_error": "In our tests on 74 crystals, none a known magnet or with a U, 83 quadrupole couplings lay typically 10% from the measured ones, but small ones can be far off, and in four salts with nearly degenerate d orbitals Fe's Mössbauer splittings were mostly 1.6 to 3 times too large."}, "notes": ["The gradients are for atoms at rest. Vzz is the tensor's principal value of largest size. A coupling is the size of eQVzz/h, for the isotope's tabulated quadrupole moment Q (Stone, IAEA, INDC(NDS)-0833, 2021). A site's number counts its element's sites in the structure's order.", "The gradients are those of the magnetic state, whose order, uneven filling of the orbitals or slight distortion can give a site a gradient or an asymmetry that the structure's symmetry forbids. Where it makes a site's atoms differ, the largest is given. An NQR line leaves out the hyperfine field of that order, which would split it.", "The remaining notes are on the crystal's structure and ground state.", "In our tests on five chlorides and bromides, the gap in r²SCAN with a U was up to 1.5 eV too narrow.", "r²SCAN+U+rVV10 can choose the wrong magnetic order, or give one to a crystal that really has none.", "With a U, an order of the d orbitals can distort a crystal far more than it really does."], "caution": "Some of these results are doubtful; see the notes after them.", "structure": {"cell": {"a": 12.994, "b": 7.291, "c": 6.025, "beta": 91.96}, "sites": [["Fe", "2a", 0, 0, 0], ["Fe", "2a", 0.351, 0, 0.2285], ["Sc", "2a", 0.1708, 0, 0.6328], ["Cl", "2a", 0.0162, 0, 0.3877], ["Cl", "2a", 0.3456, 0, 0.8568], ["Cl", "2a", 0.5093, 0, 0.3389], ["Cl", "2a", 0.8386, 0, 0.8877], ["Cl", "4b", 0.1036, 0.2403, 0.8605], ["Cl", "4b", 0.2617, 0.2308, 0.3793]], "relaxed_in": "r²SCAN+U+rVV10 (U = 2.5 eV on Fe)", "starting_structure": "a calculated one from the Alexandria database"}, "values": {"sites": {"Fe1": {"Vzz_1e21_V_per_m2": 14.4, "asymmetry": 0.32}, "Fe2": {"Vzz_1e21_V_per_m2": -5.18, "asymmetry": 0.72}, "Sc": {"Vzz_1e21_V_per_m2": 1.17, "asymmetry": 0.3, "isotope": "45Sc", "quadrupole_coupling_size_MHz": 6.24, "highest_NQR_line_MHz": 1.33}, "Cl1": {"Vzz_1e21_V_per_m2": 9.38, "asymmetry": 0.54, "Vzz_axis": "at 19° to its shortest bond (to Fe)", "isotope": "35Cl", "quadrupole_coupling_size_MHz": 18.5, "highest_NQR_line_MHz": 9.72}, "Cl2": {"Vzz_1e21_V_per_m2": 10.8, "asymmetry": 0.54, "Vzz_axis": "at 13° to its shortest bond (to Fe)", "isotope": "35Cl", "quadrupole_coupling_size_MHz": 21.4, "highest_NQR_line_MHz": 11.2}, "Cl3": {"Vzz_1e21_V_per_m2": 9.39, "asymmetry": 0.06, "Vzz_axis": "towards a neighbouring Fe", "isotope": "35Cl", "quadrupole_coupling_size_MHz": 18.5, "highest_NQR_line_MHz": 9.28}, "Cl4": {"Vzz_1e21_V_per_m2": 9.05, "asymmetry": 0.01, "Vzz_axis": "towards a neighbouring Fe", "isotope": "35Cl", "quadrupole_coupling_size_MHz": 17.9, "highest_NQR_line_MHz": 8.94}, "Cl5": {"Vzz_1e21_V_per_m2": -6.24, "asymmetry": 0.66, "Vzz_axis": "at 88° to its shortest bond (to Fe)", "isotope": "35Cl", "quadrupole_coupling_size_MHz": 12.3, "highest_NQR_line_MHz": 6.6}, "Cl6": {"Vzz_1e21_V_per_m2": -8.49, "asymmetry": 0.93, "Vzz_axis": "at 89° to its shortest bond (to Fe)", "isotope": "35Cl", "quadrupole_coupling_size_MHz": 16.8, "highest_NQR_line_MHz": 9.51}}}, "ground_state": {"method": "r²SCAN+U+rVV10", "program": "dft", "energy_above_hull_meV_per_atom": 107, "magnetic_order": "ferromagnetic", "kind_of_order_is_decided_in_this_method": false}, "notes_on_the_results": {"notes": ["By Löwdin's projections, Cl1's p orbital along the axis of Vzz holds 1.75 electrons, and the two across it 1.89 each on average; Cl2's p orbital along the axis of Vzz holds 1.73 electrons, and the two across it 1.88 each on average; Cl3's p orbital along the axis of Vzz holds 1.72 electrons, and the two across it 1.87 each on average. These counts move charge from anions to cations, so they compare only between sites with like neighbours, and to about 0.03 electron. In our tests an imbalance of under 0.2 electron followed the gradient poorly.", "Where the asymmetry is near 1, Vzz's sign and axis say little.", "The remaining notes are on the crystal's structure and ground state.", "The crystal's relaxation moved far from the starting structure.", "The crystal's relaxation began in space group C2/m with 11 atoms in the primitive cell, and didn't keep that symmetry.", "The magnetic order is undecided, since the lowest states are too close to rank with confidence.", "The electrons with a U may settle in several states, and this is the lowest that a search found in this cell."]}, "run_times": {"this_property": ["r²SCAN+U+rVV10 single point with electric field gradients (11 atoms, 144 k-points, spin-polarised): 43 s on 16 vCPUs (Intel Xeon).", "r²SCAN+U+rVV10 single point (11 atoms, 144 k-points, spin-polarised): 36 s on 16 vCPUs (AMD EPYC).", "Together these used 21 vCPU-minutes."]}}